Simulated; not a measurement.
{"formula": "Cs3In2Br9", "space_group": "P6_3/mmc", "property": "refractive index and optical absorption", "method": {"name": "r²SCAN+rVV10 by independent particles, moved to HSE06's gap, without excitons, local fields, phonons or spin–orbit coupling", "program": "dft", "known_error": "In our tests on 54 crystals with direct gaps over 1.2 eV, it missed the refractive index measured below the gap by 3% on average, while Abbe numbers were about a quarter too high, and absorption near the edge was often only half the measured."}, "notes": ["The onsets share the error of HSE06's gap. In our tests on 31 oxides and halides of Zn, Cd, Ga, In, Ge, Sn or Sb, HSE06's gap was nearly always narrower than the measured one, by 0.55 eV on average.", "The remaining notes are on the crystal's structure and ground state.", "The gap of a halide in r²SCAN+rVV10 is typically 25 to 35% too narrow, by our tests."], "caution": "Some of these results are doubtful; see the notes after them.", "values": {"refractive_index_at_long_wavelengths": 1.85, "electronic_permittivity": 3.44, "refractive_index_at_589_nm": 1.9, "birefringence_at_long_wavelengths": 0.003, "birefringence_at_589_nm": 0.005, "abbe_number": 25, "onset_of_direct_absorption_at_1_per_μm_eV": 3.63, "onset_above_band_gap_eV": 0.2, "onset_of_direct_absorption_at_10_per_μm_eV": 4.49, "direct_absorption_at_589_nm_per_μm": 0, "efficiency_of_an_ideal_solar_cell_0.5_μm_thick_by_direct_absorption_percent": 0.7}, "structure": {"cell": {"a": 7.658, "c": 19.155}, "sites": [["Cs", "2b", 0, 0, 0.25], ["Cs", "4f", "1/3", "2/3", 0.0768], ["In", "4f", "1/3", "2/3", 0.6528], ["Br", "6h", 0.5073, 0.0146, 0.25], ["Br", "12k", 0.1645, 0.329, 0.5853]], "relaxed_in": "r²SCAN+rVV10", "starting_structure": "a calculated one from the Materials Cloud three-dimensional crystals database, as copied in the data set Massive Atomic Diversity"}, "ground_state": {"method": "r²SCAN+rVV10", "program": "dft", "energy_above_hull_meV_per_atom": 0, "magnetic_order": "none"}, "notes_on_the_results": {"notes": ["Every transition is moved up by 0.72 eV, which makes the least direct gap 3.43 eV, as in HSE06. That is also its band gap.", "The transition across r²SCAN+rVV10's least direct gap, at Γ, is forbidden or nearly so: its Kane energy 2|p|²/m is under 0.01 eV. The first transition at that point whose mean Kane energy is 1 eV or more lies 0.32 eV higher.", "Some polarisation reaches 1 per μm at 3.62 eV, and at 3.96 eV all of them do, a spread of 0.34 eV. By axis, it is first reached at 3.62 eV across c and 3.96 eV along c.", "Up to 10 eV, the mean ε₂, smoothed, has peaks of 1.3 at 4.9 eV, 4.2 at 6.7 eV and 4.9 at 8.1 eV.", "Spin–orbit coupling, which is left out, narrows the band gap by 0.06 eV, and may move the onsets by as much."]}, "run_times": {"this_property": ["HSE06 single point with band energies (28 atoms, 9 k-points, bands at 4 k-points): 49 s on 32 vCPUs (AMD EPYC).", "r²SCAN+rVV10 single point with independent-particle optics, 2 runs (28 atoms, 32 k-points): 39 s (1 k-point for the optics, 67 empty bands) and 11 min (165 empty bands) on 16 vCPUs (AMD EPYC).", "Together these used 3.5 vCPU-hours."]}}